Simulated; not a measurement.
{"formula": "VCl2", "space_group": "P-3m1", "property": "relaxed structure and ground state", "method": {"name": "SCAN", "program": "VASP 6.6.1", "in_general": "The crystal is relaxed with density functional theory in VASP, a plane-wave PAW code, using SCAN, a meta-GGA functional, with spin. DFT starts from a learned potential's guess (PET-MAD or PET-OMat) where that lies near the starting structure, and from the starting structure too where the guess goes far. A few collinear magnetic orders are tried wherever a moment survives, and the relaxation keeps the starting symmetry unless such an order lowers it. All this is at 0 K, for perfectly ordered crystals, without zero-point energy, spin–orbit coupling, a Hubbard U or long-range dispersion forces. VASP gives the energies, forces and stresses, and our own optimiser moves the atoms and the cell, with the stress corrected for the finite cutoff."}, "caution": "Some of these results are doubtful; see the notes after them.", "values": {"volume_Å3_per_atom": 22.11, "density_g_per_cm3": 3.05, "formation_energy_eV_per_atom": -1.779, "band_gap_eV": 2.82, "least_direct_gap_eV": 2.82, "magnetic_order": "antiferromagnetic", "net_spin_moment_μB_per_formula_unit": 0.0, "largest_atomic_spin_moment_μB": 2.44}, "structure": {"cell": {"a": 3.572, "c": 6.004}, "sites": [["V", "1a", 0, 0, 0], ["Cl", "2d", "1/3", "2/3", 0.2309]], "relaxed_in": "SCAN", "starting_structure": "a calculated one from the Materials Project", "before_relaxation": {"space_group": "P-3m1", "cell": {"a": 3.639, "c": 6.091}, "sites": [["V", "1a", 0, 0, 0], ["Cl", "2d", "1/3", "2/3", 0.2217]]}}, "measured": ["Measured at an unlisted temperature: a = 3.600 Å and c = 5.830 Å (Acta Chemica Scandinavica 13, 2146, 1959; COD 1528165). The relaxed volume is 1.4% larger. Only the cell is compared, since that entry's coordinates are uncertain."], "notes_on_the_results": {"notes": ["Relaxed VCl₂: space group P-3m1, 3 atoms in the primitive cell, 22.11 Å³ per atom, 3.05 g/cm³", "Neighbours: V has 6 Cl at 2.48 Å [VCl₆ octahedron]. Cl has 3 V at 2.48 Å. The shortest V–V distance is 3.57 Å.", "The strongest bonds, judged by their lengths, form layers, and the shortest contact between those is Cl–Cl at 3.83 Å.", "Formation energy: −1.779 eV per atom, from bcc V (space group Im-3m, ferromagnetic in SCAN, unlike the real metal) and Cl₂ molecules.", "Magnetism: antiferromagnetic, with no net moment. Spins are opposed in 2/3 of the V–V pairs at 3.57 Å. The moments within atomic spheres, whose radii are about 0.4 of each atom's shortest bond and so grow with it, are V ±2.44 μB.", "This is the lowest state found from nine collinear starts. On the structure relaxed from parallel spins, rougher runs with fewer k-points give the states these energies in meV per V, by the share of V–V pairs that are opposed: this order (2/3 at 3.64 Å, half at 5.87 Å and 1/3 at 6.30 Å), −31; 2/3 at 3.64 Å, none at 5.87 Å and 1/3 at 6.30 Å, −31; 2/3 at 3.64 Å, half at 5.87 Å and 2/3 at 6.30 Å, −30; 2/3 at 3.64 Å, all at 5.87 Å and 1/3 at 6.30 Å, −30; parallel, 0. With each relaxed and with the full k-points, this state lies 46 meV per V below parallel spins. The list leaves out further states, from −30 up.", "By our own fit to the orders' energies, the V–V pairs at 3.64 Å favour opposed spins, yet this order has 1/3 of them parallel. So a non-collinear order, which this search leaves out, is likely to be lower on the undistorted crystal, although this order's distortion can make up for that.", "This order strains the crystal by up to 0.9% and shifts atoms by up to 0.04 Å, which is averaged out in the structure above.", "Band gap (SCAN): 2.82 eV, direct. That is in the zone of the magnetic cell, which is 4 times as large as the crystal's primitive cell and folds its bands."]}, "run_times": {"this_calculation": ["VASP, SCAN single point, 13 runs (light settings): from 28 s (3 atoms, 75 k-points) to 7.6 min (12 atoms, 48 k-points, spin-polarised) on 4 vCPUs, summing to 30 min.", "VASP, SCAN single point, 2 runs (12 atoms, 48 k-points, spin-polarised, light settings): 4.1 to 4.3 min each on 16 vCPUs (Intel Xeon).", "The learned potential PET-OMat, finite-difference Hessian to precondition DFT's relaxation, 7 runs: from 8 s (3 atoms) to 10 s (12 atoms) on 4 vCPUs (AMD EPYC), summing to 64 s.", "VASP, SCAN relaxation, 6 runs (spin-polarised): from 2.6 min (3 atoms, 75 k-points, 3 steps) to 22 min (12 atoms, 3×3×3 k-mesh, 5 steps) on 16 vCPUs, summing to 58 min.", "VASP, SCAN relaxation (12 atoms, 128 k-points, spin-polarised, 3 steps): 26 min on 32 vCPUs (AMD EPYC).", "VASP, SCAN single point with band energies (12 atoms, 128 k-points, bands at 248 k-points, spin-polarised): 24 min on 32 vCPUs (AMD EPYC).", "Together these used 47 vCPU-hours."]}}